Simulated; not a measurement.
{"fragment": "Ru(CH2CHCHCH2)(PhEt)", "formula": "RuC12H16", "covered_by": "O*, 8 in the cell, or 5.0 a nm²", "abbreviations": {"PhEt": "ethylbenzene, C8H10"}, "face": "Ru(0001)", "about": "Part of a network of reactions for the thermal atomic layer deposition of Ru on itself. The slab was cut from the crystal at rev-vdW-DF2's lattice (a = 2.711, c = 4.276 Å), and is 6.4 Å thick, with its lowest 50% of atoms held. In rev-vdW-DF2's tests of this slab with Cl, CO and an adatom, a finer k-mesh than the energies' moved an energy of adsorption by up to 0.01 eV (0.5%), a wider cell (where the site was the same) by 0.01 eV (0.6%), and more held layers by 0.07 eV (3.3%), where the percentages are of those energies' mean size.", "method": "Plane-wave PAW DFT in our DFT code. rev-vdW-DF2 made the structures and vibrations, from starts that learned potentials proposed, and r²SCAN+rVV10, optB88-vdW and RPBE are single points on those structures. optB88-vdW is close kin to rev-vdW-DF2, so their agreement shows little. RPBE has no dispersion, so it binds large fragments too weakly, to the slab and to each other. A star marks what is adsorbed. Energies are electronic, with no zero-point energy unless they say so. PET-MAD ran with D3 dispersion. The slab is Ru100, with its lowest 50 atoms held, in a cell of 1.59 nm² by 27.5 Å, with a dipole correction. Its k-mesh is 2×2 shifted for structures and 3×3 shifted for energies, which are extrapolated from a Gaussian smearing of 0.2 eV. Each energy had a search for lower electronic states. rev-vdW-DF2's also tested for a magnet, and the other methods have spin only where it found one. In a bond or a structure the slab's atoms are marked (s) and the layer's (l), and z is from the slab's highest atom under the layer alone. Atoms count as bonded within 1.22 times the sum of their covalent radii plus 0.1 Å, and hollows of different stacking aren't told apart. Wavenumbers are with the slab held still, so by the reduced mass the stretch of a bond to one of its atoms is too low, by up to about half where that atom is much the lighter. The layer is held still too, so the stretch of a heavy atom's bond to one of its light atoms can be several times too low. The layer's copies are spectators, and whatever the equation names is added to them. Every structure has that same count, which stay whole on the slab but are arranged anew, and its energy is taken against the layer alone, as its own search arranged it, which needn't be the lowest way. What is added can squeeze the spectators into the rest of a small cell, which can cost more than on a wide face at this coverage. Only a metal atom that is added, bare or in a complex, may bond to spectators, and not if one of its ligands is their like. Any other bond to one counts as another species, and so as another step. Whether such a layer would form, or last at a process's temperature, isn't tested here.", "the_layer_alone_in_rev-vdW-DF2": {"copies_by_their_bonds": {"O to 3 Ru": 8}}, "known_errors": ["Against 9 binding energies of H, O and small molecules on Ru, Rh and Ir, derived from measurements, the mean absolute error was 0.33 eV (29% of the mean size) in rev-vdW-DF2, 0.49 (43%) in r²SCAN+rVV10, 0.33 (29%) in optB88-vdW and 0.29 (25%) in RPBE. In rev-vdW-DF2, all of them were too strong. RPBE's error is mostly that of NH₃ and two alkanes, which it binds too weakly or not at all. In rev-vdW-DF2, 7 differences between them of over 0.2 eV (0.61 on average) were 25% off, and 100% had the right sign. So rev-vdW-DF2 missed our pass mark (0.2 eV and 25%, with differences under 50% off and 85% right in sign). Trends between faces are barely tested. No measured case had a halogen, a precursor or a large ligand, or was on Mo or a compound.", "In all 26 whole reactions that were checked against tabulated enthalpies (of metal halides, carbonyls and RuO₄), all four methods put the way from the gaseous precursor to the film too far uphill, by a mean 1.6 to 1.9 eV a molecule (47% to 57% of the mean size). Their spread doesn't show this error, and how it's shared among the steps is unknown.", "That check is of clean faces. Among spectators only two values were checked, water's binding among O on Ru and CO's barrier to burning among O on Rh (with 0.44 of a layer, against the measured 0.5), and the mean absolute error was 0.18 eV (20% of the mean size) in rev-vdW-DF2, 0.33 (37%) in r²SCAN+rVV10, 0.18 (21%) in optB88-vdW and 0.27 (30%) in RPBE. These are too few for a pass.", "A lower arrangement may exist. A fragment that is no step's reactant has seldom had such a start.", "Of 161 random states and tops on covered faces, a search twice as long from another seed found one lower by over 0.1 eV for 29 (18%), by 1.12 eV at most, and only a higher one for 25. It found one for 1 of the 2 that had none.", "In 14 random cases with no spin in the narrower cells, VASP's r²SCAN+rVV10 gave the saddles' heights over their two ends within 0.008 eV of this program's on average (1.0% of their mean size), and 0.04 eV at worst."], "search": "The learned potential PET-MAD relaxed 56 starts, and then 32 changes to the lowest. The starts brought the free molecule down onto the layer or into a hole in it, or took its poses from the clean face, so a lower form may lie behind a barrier. One more had DFT's state on the clean face, held while the spectators settled. Another learned potential relaxed the lowest again. DFT relaxed 7 of the proposed structures. The given state is from one that was taken from the path of a step.", "reaction": "Ru(CH2CHCHCH2)(PhEt)(g) → Ru(CH2CHCHCH2)(PhEt)*", "its_energy_eV": {"covered": {"rev-vdW-DF2": -2.63, "r²SCAN+rVV10": -3.14, "optB88-vdW": -2.54, "RPBE": 0.58, "range": "3.72 eV, 167% of their mean size (0.60 eV without RPBE)", "signs": "differ, but only by RPBE's"}, "clean": {"rev-vdW-DF2": -3.52, "r²SCAN+rVV10": -4.01, "optB88-vdW": -3.41, "RPBE": -0.74}}, "rise_from_the_clean_face_eV": {"rev-vdW-DF2": 0.89, "r²SCAN+rVV10": 0.88, "optB88-vdW": 0.87, "RPBE": 1.32, "range": "0.45 eV, 45% of their mean size (0.02 eV without RPBE)", "signs": "agree"}, "entrance": "PET-MAD pressed the molecule through the layer onto the slab and lifted it off in several ways, and DFT relaxed only the highest point of the lowest one or two, with the height of its centre held and springs that keep its bonds from stretching far, which can raise it. A point whose layer then moved by over 0.8 Å is passed over, so the easiest way in may be lower. It lay 3.1 Å from the slab, and at -0.64 eV against the free molecule in rev-vdW-DF2. So no clear barrier over the gas was seen, but the potential may hide one further in.", "in_rev-vdW-DF2": {"bonded": "Ru to 4 Ru; C to 2 Ru (×2); C to 1 Ru (×2); H to 1 Ru", "bonded_on_the_clean_face": "Ru to 3 Ru; C to 1 Ru (×6)", "bonds_to_the_slab_Å": {"Ru1–Ru(s)": [2.46, 2.67, 3.01, 3.03], "C2–Ru(s)": [2.17, 2.49], "C24–Ru(s)": [2.36], "C26–Ru(s)": [2.41, 2.42], "H27–Ru(s)": [2.0], "C28–Ru(s)": [2.19]}, "own_bonds_Å": {"Ru1–C5": 2.19, "C2–C5": 1.48, "Ru1–C7": 2.13, "C5–C7": 1.43, "Ru1–C9": 2.22, "C7–C9": 1.42, "C12–C16": 1.52, "C16–C19": 1.5, "Ru1–C20": 2.3, "C19–C20": 1.4, "Ru1–C22": 2.1, "C20–C22": 1.45, "C22–C24": 1.45, "C24–C26": 1.44, "C19–C28": 1.45, "C26–C28": 1.46}, "bader_charge_e": -0.12, "bader_charges_e": {"Ru1": 0.4, "C2": -0.2, "C5": -0.09, "C7": -0.09, "C9": -0.11, "C12": 0.03, "C16": 0.03, "C19": -0.01, "C20": -0.1, "C22": -0.09, "C24": -0.1, "C26": -0.17, "C28": -0.13}, "work_function_eV": {"the_layer_alone": 5.69, "with_it": 4.49}, "wavenumbers_cm-1": "52 69 86 96 106 121 132 155 157 177 215 237 244 257 302 328 344 354 360 398 412 431 497 521 541 570 574 627 677 712 722 728 777 808 834 855 886 897 902 916 926 940 952 966 976 1024 1049 1062 1092 1096 1112 1121 1137 1182 1198 1199 1246 1285 1300 1312 1335 1346 1353 1365 1376 1400 1406 1444 1448 1461 1480 2517 2545 2580 2845 2917 2937 3000 3016 3018 3019 3027 3032 3045 3070 3080 3094", "to_the_nearest_spectators_Å": ["H29–O(l) 2.42", "H25–O(l) 2.46", "H3–O(l) 2.49"], "structure_Å": "Ru1 0.00 0.00 2.01; C2 -2.92 -0.52 1.88; H3 -3.79 -1.18 2.10; H4 -3.31 0.55 1.91; C5 -1.87 -0.70 2.91; H6 -1.83 -1.71 3.33; C7 -1.28 0.36 3.67; H8 -0.83 0.14 4.64; C9 -1.12 1.62 3.04; H10 -0.52 2.39 3.53; H11 -1.89 2.03 2.38; C12 1.28 -3.86 3.76; H13 0.33 -3.59 3.27; H14 1.36 -4.95 3.75; H15 1.24 -3.53 4.81; C16 2.47 -3.25 3.02; H17 3.43 -3.55 3.48; H18 2.54 -3.74 2.01; C19 2.47 -1.77 2.81; C20 1.54 -0.94 3.44; H21 0.90 -1.38 4.21; C22 1.57 0.50 3.30; H23 1.25 1.13 4.14; C24 2.51 1.08 2.36; H25 2.68 2.16 2.43; C26 3.58 0.26 1.84; H27 4.59 0.77 1.87; C28 3.58 -1.18 2.09; H29 4.56 -1.65 2.28; Ru(s) 2.12 0.92 0.04; Ru(s) -1.93 -1.32 0.12; Ru(s) 0.82 -1.40 -0.11; Ru(s) -0.58 1.06 -0.13; Ru(s) -3.26 0.94 -0.11; Ru(s) 4.82 0.96 -0.11; Ru(s) 3.46 -1.41 -0.09; O(l) 6.26 -2.96 1.17; O(l) 2.04 4.15 1.14; O(l) -6.00 -0.51 1.17"}, "doubts": ["Some of these results are doubtful; see the notes after them."], "notes_on_the_results": {"doubts": ["Ru(CH2CHCHCH2)(PhEt)* has a pose 0.24 eV lower in rev-vdW-DF2 that counts as broken, though its Ru–C distance is only 2.70 Å, so its energy depends on where a bond is taken to end.", "In rev-vdW-DF2 1 of 7 starts of Ru(CH2CHCHCH2)(PhEt)* didn't stay as they were. The lowest of those became Ru(CH2CHCHCH2)* + PhEt*, 0.24 eV below the given state, which may be short-lived.", "Ru(CH2CHCHCH2)(PhEt)* on the clean face is 0.16 eV higher in rev-vdW-DF2 in the lowest pose found with no bond past the usual limit."]}, "run_times": ["a search for a fragment's layers with the learned potential PET-MAD (137 atoms): 3,325 s on 16 vCPUs (AMD EPYC).", "anneals by molecular dynamics, and relaxations with a learned potential, and not DFT (108 atoms): 91 s on one shared H100.", "relaxations with a learned potential, and not DFT, 2 runs (108 to 137 atoms): 1 to 2 s each on one shared H100.", "rev-vdW-DF2 relaxation of a slab in our DFT code, 11 runs (108 to 137 atoms): 76 to 3,429 s each on 16 vCPUs (AMD EPYC, Intel Xeon).", "rev-vdW-DF2 single point on a slab in our DFT code, with a search for lower electronic states, 6 runs (108 to 137 atoms): 48 to 2,382 s each on 16 vCPUs (AMD EPYC, Intel Xeon).", "a search for a fragment's poses with the learned potential PET-MAD (129 atoms): 1,349 s on 16 vCPUs (AMD EPYC).", "a search for a fragment's poses among spectators with the learned potential PET-MAD (137 atoms): 1,127 s on 16 vCPUs (AMD EPYC).", "a search for spectators' places around a held fragment with the learned potential PET-MAD (137 atoms): 121 s on 16 vCPUs (Intel Xeon).", "r²SCAN+rVV10 single point on a slab in our DFT code, with a search for lower electronic states, 3 runs (108 to 137 atoms): 284 to 647 s each on 16 vCPUs (AMD EPYC).", "optB88-vdW single point on a slab in our DFT code, with a search for lower electronic states, 3 runs (108 to 137 atoms): 93 to 126 s each on 16 vCPUs (AMD EPYC).", "RPBE single point on a slab in our DFT code, with a search for lower electronic states, 3 runs (108 to 137 atoms): 75 to 432 s each on 16 vCPUs (AMD EPYC, Intel Xeon).", "rev-vdW-DF2 force constants of an adsorbate by finite differences in our DFT code, 5 runs (137 atoms): 1,907 to 5,055 s each on 16 vCPUs (Intel Xeon).", "rev-vdW-DF2 relaxation with a molecule's height held in our DFT code, with the learned potential PET-MAD choosing the steps, 2 runs (137 atoms): 910 to 1,279 s each on 16 vCPUs (Intel Xeon).", "a run of our DFT code that needed more memory (137 atoms): 663 s on 16 vCPUs (AMD EPYC).", "rev-vdW-DF2 single point on a slab in our DFT code, with a search for lower electronic states (137 atoms): 2,117 s on 32 vCPUs (Intel Xeon).", "r²SCAN+rVV10 single point on a slab in our DFT code, with a search for lower electronic states (137 atoms): 1,924 s on 32 vCPUs (Intel Xeon).", "optB88-vdW single point on a slab in our DFT code, with a search for lower electronic states (137 atoms): 1,284 s on 32 vCPUs (Intel Xeon).", "RPBE single point on a slab in our DFT code, with a search for lower electronic states (137 atoms): 550 s on 32 vCPUs (AMD EPYC)."]}